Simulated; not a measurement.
{"film": "amorphous Ga–Zn oxide (Ga:Zn = 1:1)", "defect": "one added Cl", "series": "Added Cl atoms in amorphous Ga–Zn oxide (Ga:Zn = 1:1), from site to site", "method": "Plane-wave PAW DFT in our DFT code, at the one k-point (¼, ¼, ¼) and at the film's own fixed lattice. r²SCAN found the structures, with the middle of a smooth cutoff at 330 eV in the searches and then at 540 eV. HSE06, DD-PBE0 and HISS are single points at those structures, at 510 eV. DD-PBE0 has 1/ε∞ = 0.306 of exact exchange, by the film's calculated ε∞, and HISS is a double range-separated hybrid. An even number of electrons was relaxed without spin, and then tested for a lower magnetic state in r²SCAN, but not in the hybrids. \"HSE06, relaxed\" is no single point, but has each structure converged again in HSE06. At each charge DFT relaxed starting structures about the site. Where a first round of those gave a form of the wanted sort, with an even number of electrons, a learned potential proposed more. The lowest form of that sort was taken, which needn't be the lowest in the cell. Where hops were searched, it then settled, step by step, into any lower minimum that it reaches with its charge kept, either over less than 0.2 eV or, if that minimum is no hop away, by a way no higher than its lowest hop. The film wasn't annealed about it. Only the ion Cl⁻ was searched, between the film's atoms or in the place of an O that it pushes out. The first starts lay within about 3.5 Å of the chosen O, and were followed wherever they relaxed to. A formation energy has the Fermi level at the same method's conduction edge, counts Cl from ½Cl₂ at rest, and has Kumagai and Oba's correction for a charge's images. The edges are from a 2×2×2 mesh through Γ. Electrons that spread over more than a quarter of the atoms are the band's, and give no value. Atoms' charges and spins, lengths and harmonic wavenumbers are r²SCAN's, the last with all but the defect's own atoms held. A free energy adds the ideal gases, those atoms' modes and an O₂'s spin states, less the chosen O's three modes for each O of the film that those atoms include or replace, and no other change in the film's vibrations or edges. To see whether the glass itself had relaxed, each of r²SCAN's forms was undone and relaxed, which can miss a gain. A form one hop away wasn't, and may include one. It's the end of a hop that was recorded, and others may end lower. In, Ga and Zn count as bonded to O, F or N within 2.65, 2.35 and 2.5 Å, and to Cl within 0.35 more. Two anions are bonded within 2.1 Å, or 2.3 with Cl. A metal's count of O leaves out an added O₂. Its bond to O is broken or made if it passes that length by 0.15 Å on both sides. Coordinates are in Å from the middle of the defect's anions, or from the O that has most of a lone hole, as are a form's distances to the chosen site and to other forms. The film's change leaves out any atom that is added or taken out, with its bonds.", "film's_making": "The film is modelled by 8 cubic, periodic and stoichiometric cells of 162 atoms, with no surface and no hydrogen of their own. A learned potential cooled each from a melt, at 10 K/ps from 1,900 to 700 K, at no pressure. r²SCAN relaxed the cells to zero pressure, though a cube keeps a shear stress of about 1 GPa, and aged them: it put a vacancy (neutral, and +2) or a proton at each O, or a hydride beside each metal atom, relaxed, undid that and relaxed again, and kept any form that was over 0.04 eV lower with no O–O or metal–metal bond. A wider search can still find lower ones. A sputtered or ALD film isn't made so, and its structure may differ.", "known_errors": "At 30 sites of ten such defects in three compositions, r²SCAN's search was repeated with up to twice the starts and other random shakes. Of their 55 forms, 51 kept their energy within 0.05 eV. The other four differed by 0.3 to 0.5 eV (20 to 35% of r²SCAN's mean gap), two each way, so a search can miss a lower form. In cells four times as large, relaxed again in r²SCAN at the lower cutoff and with no new search, 55 formation energies moved by 0.13 eV, and 39 levels by 0.12 (root mean squares; both about 9% of that gap). Those of charged added O, of two holes and of two trapped electrons moved by up to 0.5. At the same structures, 16 r²SCAN levels differed in VASP by 0.04 eV, and 47 formation energies by 0.08 (root mean squares; 3 and 6% of that gap).", "lab_check": "No energy or level of this defect in an amorphous film was compared with a measurement, so those and their trends with composition are unchecked. In crystals, the enthalpies of making ZnCl₂, GaCl₃ and InCl₃ from their metals' oxides and Cl₂, with O₂ given off, were compared with measured ones, at 298 K and with r²SCAN's harmonic modes. HSE06's were 0.06 eV off for each Cl (a root mean square; 25% of these small enthalpies), within our bar of 0.2 eV, r²SCAN's 28%, DD-PBE0's 24% and HISS's 9%. HSE06's changes between metals were off by 12% of the measured changes, within our bar of 50%. None has dispersion, which would lower these open crystals, so errors may cancel there. HSE06's gap of amorphous InGaZnO₄ is 21% under measured ones, and DD-PBE0's and HISS's are 8 to 9% over.", "cell": {"atoms": "Ga36 Zn36 O90", "side_Å": 12.7, "film's_density_g/cm³": 5.17}, "site": "cell 5, site 101, an O that was chosen at random, apart from its cell's others", "cell's_gap_eV": {"r²SCAN": 1.92, "HSE06": 3.17, "DD-PBE0": 4.44, "HISS": 4.1, "HSE06, relaxed": 3.19}, "calculated_static_permittivity_in_the_correction": 10.8, "charges": [{"charge": "−1", "starting_structures": "45", "it_is": "a chloride ion", "its_anions": [{"atom": "Cl", "its_metals_(and_how_many_O_each_has)": "Zn at 2.34 Å (2 O), Zn at 2.34 Å (4 O)", "Bader_charge_e": -0.67}], "from_the_chosen_site_Å": 3.16, "film's_change": {"furthest_move": "Zn by 1.05 Å", "move_over_0.5_Å": "1 Zn and 2 O", "bonds_broken": "3 Zn–O", "bonds_made": "3 Zn–O"}, "atoms_within_3.5_Å_xyz": "Cl 0.00 0.00 0.00; Zn -0.85 -0.39 -2.14; Zn 2.04 0.31 1.10; O 0.48 1.17 2.55; Ga -1.62 2.24 -0.81; O -2.35 -1.66 0.66; O -0.17 -2.07 -2.09; O -0.03 2.97 -0.30; O -2.67 1.55 0.52; O -1.68 1.25 -2.38; Ga 0.20 2.78 1.53; O 2.77 -1.49 0.64; O 2.82 1.59 -0.13; Ga -3.03 -0.08 1.24; O 0.33 -3.08 1.12; Ga 0.01 -3.29 -0.72; Zn -1.25 -2.50 2.00", "its_own_atoms'_wavenumbers_cm⁻¹": [293, 177, 150], "formation_energy_eV": {"r²SCAN": -1.19, "HSE06": -1.13, "DD-PBE0": -1.74, "HISS": -1.71, "HSE06, relaxed": -1.15}, "of_which_the_images'_correction_in_r²SCAN_eV": 0.13, "to_add_for_a_free_energy_eV": {"against": "1 bar of Cl₂", "100 °C": 0.34}}], "notes": ["At charge −1, this is the form into which it settled while its hops were searched, 0.05 eV under the first search's lowest in r²SCAN."], "note_on_the_runs": "A run of rough relaxations has up to four, with the time of all and the steps of the longest.", "run_times": ["rough r²SCAN relaxations of a search, in our DFT code, 15 runs (162 to 163 atoms): 51 to 1,017 s each on 4 vCPUs (AMD EPYC, Intel Xeon).", "relaxations with a learned potential, and not DFT (163 atoms): 7 s on one shared H100.", "r²SCAN relaxation and single point, in our DFT code, 5 runs (162 to 163 atoms): 176 to 313 s each on 8 vCPUs (AMD EPYC, Intel Xeon).", "single points in HSE06, DD-PBE0, HISS, with the search for lower states, in our DFT code, 3 runs (162 to 163 atoms): 45 to 57 s each on one H100.", "HSE06 relaxation and single point, in our DFT code, 3 runs (162 to 163 atoms): 21 to 23 s each on one H100.", "r²SCAN force constants by finite differences, in our DFT code, 3 runs (162 to 163 atoms): 198 to 264 s each on 8 vCPUs (AMD EPYC, Intel Xeon).", "the molecule Cl₂ in each method, with its modes, in our DFT code (2 atoms): 325 s on 8 vCPUs (Intel Xeon).", "single points in r²SCAN, HSE06, DD-PBE0, HISS, with the search for lower states, in our DFT code (162 atoms): 117 s on one H100.", "single points in HSE06, with the search for lower states, in our DFT code (162 atoms): 39 s on one H100."]}